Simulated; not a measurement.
{"formula": "FrReBr6", "space_group": "C2/c", "property": "relaxed structure and formation energy", "method": {"name": "r²SCAN+rVV10", "program": "dft", "known_error": "On compounds with a large volume per atom in our tests, it missed measured formation enthalpies by 0.06 eV per atom and volumes by 1.7% on average."}, "notes": ["A learned potential took the relaxation's first steps, and DFT finished it. No distortion of lower symmetry was looked for, except any that an order of spins or orbitals brings, so the crystal may be unstable against one.", "The values with spin–orbit coupling rest on a further run, with no atom moved and the spins started along c. All the others leave it out.", "The hull is built from a list of measured and predicted phases of these elements, in the same method. Most of those were relaxed by a learned potential and then loosely by DFT, which in a few left the potential's cell as it was.", "The states at the Fermi level are averaged over about 0.1 eV.", "A label such as Br1 counts that element's sites, in the structure's order.", "The formation energy is relative to bcc Fr (a calculated form, as the solid has never been made), hcp Re and solid Br₂.", "Our list of phases has no other structure of this formula, so none was compared.", "Nearly all the compounds of Fr from which the hull is built are copies of like elements' compounds, so a missing competing phase is likelier than usual.", "Francium has no stable isotope, so this crystal is radioactive.", "Without a U, r²SCAN+rVV10 can turn an insulating oxide or halide with moments into a metal.", "The magnetic orders were compared without spin–orbit coupling, which is strong on Re, and can change which is lowest.", "r²SCAN+rVV10 can give a metal moments that are too large, or that the real one lacks, and can choose the wrong order."], "values": {"formation_energy_eV_per_atom": -0.823, "energy_above_hull_meV_per_atom": 13, "band_gap_eV": 0.0, "states_at_fermi_level_per_eV_per_atom": 0.55, "unenhanced_sommerfeld_coefficient_mJ_per_K2_per_mol_of_atoms": 1.29, "density_g_per_cm3": 5.8, "volume_Å3_per_atom": 31.8, "magnetic_order": "ferromagnetic", "kind_of_order_is_decided_in_this_method": true, "net_moment_μB_per_formula_unit": 2.0, "formation_energy_with_spin_orbit_eV_per_atom": -0.819, "band_gap_with_spin_orbit_eV": 0.0, "states_at_fermi_level_with_spin_orbit_per_eV_per_atom": 0.53, "dimensions_of_bonding": 3, "is_polar": false, "nearest_neighbours_Å": {"Re–Br": 2.48, "Fr–Br": 3.7}, "neighbours": {"Fr": "12 Br at 3.70 to 3.81 Å [FrBr₁₂ anticuboctahedron]", "Re": "6 Br (4 at 2.48 and 2 at 2.49 Å) [ReBr₆ octahedron]", "Br1": "1 Re at 2.48 Å and 2 Fr at 3.76 and 3.81 Å", "Br2": "1 Re at 2.48 Å and 2 Fr at 3.77 and 3.81 Å", "Br3": "1 Re at 2.49 Å and 2 Fr at 3.70 and 3.72 Å"}, "lowest_mixture_of_other_formulas": [{"formula": "Fr2ReBr6", "space_group": "Fm-3m", "share_of_atoms": 0.562, "formation_energy_eV_per_atom": -1.248, "structure_is_by_analogy": true}, {"formula": "ReBr5", "space_group": "P-1", "share_of_atoms": 0.375, "formation_energy_eV_per_atom": -0.356, "structure_is_from": "OQMD"}, {"formula": "Br2", "share_of_atoms": 0.062}], "energy_above_that_mixture_meV_per_atom": 13}, "structure": {"cell": {"a": 12.437, "b": 6.487, "c": 12.871, "beta": 101.55}, "sites": [["Fr", "4e", 0, 0.1013, 0.25], ["Re", "4c", 0.25, 0.25, 0], ["Br", "8f", 0.0755, 0.3939, 0.898], ["Br", "8f", 0.1518, 0.0648, 0.5379], ["Br", "8f", 0.2127, 0.4186, 0.1629]], "relaxed_in": "r²SCAN+rVV10", "before_relaxation": {"source": "a guess, made by putting other elements into another crystal's structure, with its cell estimated from like compounds, by learned potentials and a fit to DFT's volumes", "space_group": "C2/c", "cell": {"a": 12.435, "b": 6.653, "c": 12.91, "beta": 102.55}, "sites": [["Fr", "4e", 0, 0.0962, 0.25], ["Re", "4c", 0.25, 0.25, 0], ["Br", "8f", 0.0726, 0.396, 0.9013], ["Br", "8f", 0.1529, 0.0612, 0.5341], ["Br", "8f", 0.2177, 0.401, 0.1678]]}}, "notes_on_the_results": {"notes": ["The relaxed crystal is itself among the listed phases, one built by analogy with a form of CsReBr₆."]}, "run_times": {"relaxation_and_ground_state": ["The learned potential PET-MAD, first guess at the structure, which DFT may not use (16 atoms): 11 s on 4 vCPUs (AMD EPYC).", "r²SCAN+rVV10 single point, 19 runs: from 16 s (16 atoms, 50 k-points, light settings) to 4.1 min (32 atoms, 24 k-points, spin-polarised, light settings) on 16 vCPUs, summing to 33 min.", "r²SCAN+rVV10 relaxation (16 atoms, 72 k-points, spin-polarised, 6 steps): 8.1 min on 16 vCPUs (Intel Xeon).", "r²SCAN+rVV10 single point with band energies, 3 runs (16 atoms, 192 k-points, spin-polarised): from 2.2 min (bands at 11 k-points) to 3.6 min (bands at 117 k-points) on 16 vCPUs (Intel Xeon), summing to 8.5 min.", "r²SCAN+rVV10 single point with density of states (16 atoms, 50 k-points, 400-point k-mesh for the density of states, spin-polarised): 2.5 min on 16 vCPUs (Intel Xeon).", "r²SCAN+rVV10+SOC single point with density of states (16 atoms, 50 k-points, 400-point k-mesh for the density of states): 9.2 min on 16 vCPUs (Intel Xeon).", "Together these used 16 vCPU-hours."]}}